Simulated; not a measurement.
{"formula": "AgCu2IrCl8", "space_group": "P-1", "property": "Mössbauer parameters", "of": {"nucleus": "193Ir"}, "method": {"name": "r²SCAN", "program": "dft", "known_error": "These runs use the DFT code's usual PAW data, as the ground state did."}, "notes": ["The hyperfine field rests on the calculated magnetic order, leaves out its orbital and dipolar parts, which can be as large, and isn't given as a value. It has hardly been tested at this nucleus, and may be several times off.", "Spin–orbit coupling is left out, which can move the gradients at and beside Ir. In our tests it moved some heavy elements' by next to nothing, and Bi's in Bi₂Se₃ by over half.", "The gradients are those of the magnetic state, whose order, uneven filling of the orbitals or slight distortion can give a site a gradient or an asymmetry that the structure's symmetry forbids.", "The gradient at Ir depends on how its open d shell is filled, which spin–orbit coupling, left out here, can change. In our tests on four salts of Fe with nearly degenerate d orbitals, the splittings were mostly 1.6 to 3 times too large.", "The remaining notes are on the crystal's structure and ground state.", "r²SCAN+U can choose the wrong magnetic order, or give one to a crystal that really has none."], "caution": "The crystal's structure or ground state is in some doubt; see the notes after the results.", "structure": {"cell": {"a": 6.054, "b": 6.465, "c": 7.798, "alpha": 67.99, "beta": 85.78, "gamma": 74.18}, "sites": [["Ag", "1a", 0, 0, 0], ["Cu", "2i", 0.4563, 0.3273, 0.1963], ["Ir", "1b", 0, 0, 0.5], ["Cl", "2i", 0.0962, 0.1976, 0.6657], ["Cl", "2i", 0.0929, 0.2632, 0.2214], ["Cl", "2i", 0.3743, 0.7661, 0.53], ["Cl", "2i", 0.3959, 0.7364, 0.0615]], "relaxed_in": "r²SCAN+U (U = 3 eV on Cu)", "starting_structure": "a calculated one from the Alexandria database"}, "values": {"sites": {"Ir": {"isomer_shift_mm_per_s": -1.48, "quadrupole_splitting_mm_per_s": 1.59, "Vzz_1e21_V_per_m2": 9.46, "asymmetry": 0.76, "Vzz_axis": "at 77° to its shortest bond (to Cl)", "contact_hyperfine_field_T": null}}}, "ground_state": {"method": "r²SCAN+U", "program": "dft", "energy_above_hull_meV_per_atom": 49, "magnetic_order": "antiferromagnetic", "kind_of_order_is_decided_in_this_method": false}, "notes_on_the_results": {"notes": ["The parameters are for atoms at rest. Velocities are for the γ ray of 73 keV. They are calculated without the U, on the structure and in the magnetic order that r²SCAN+U gave. The splitting has the sign of eQVzz, for the ground level's tabulated quadrupole moment Q of +751 mb (Stone, IAEA, INDC(NDS)-0833, 2021).", "At Ir the calculation gives a contact hyperfine field of size 5.3 T.", "By Löwdin's projections in the DFT code, Ir's d orbitals hold 7.53 electrons, and dxy + dx²−y² − (dxz + dyz)/2 − dz² is +0.05, with z along the axis of Vzz. These counts move charge from anions to cations, so they compare only between sites with like neighbours, and to about 0.03 electron. A positive imbalance makes Vzz more positive, but uneven p orbitals, which aren't counted, often outweigh it.", "The isomer shift is against Ir metal, from the density at the nucleus by a straight line that is fitted to the measured shifts of 7 sites. So few sites make the known error itself unsure, and five of them are complex ions, which we calculated in salts of our own choice.", "The remaining notes are on the crystal's structure and ground state.", "The magnetic order is undecided, since the lowest states are too close to rank with confidence.", "The crystal comes out as a metal with its U, which suits insulators: a U favours moments, and an order of charges or orbitals that would open a gap can be missed.", "Spin–orbit coupling takes the ground state's largest spin moment from 0.23 to 0.14 μB."]}, "run_times": {"this_property": ["r²SCAN single point with electric field gradients (24 atoms, 416 k-points, spin-polarised): 7.9 min on 60 vCPUs (Intel Xeon).", "r²SCAN single point with electric field gradients on a coarser k-mesh as a check (24 atoms, 192 k-points, spin-polarised): 4.3 min on 16 vCPUs (Intel Xeon).", "r²SCAN single point, 2 runs (24 atoms, spin-polarised): 13 s (20 k-points) and 46 s (192 k-points) on 16 vCPUs.", "r²SCAN single point (24 atoms, 192 k-points, spin-polarised): 7.4 min on 16 vCPUs (Intel Xeon).", "Together these used 11 vCPU-hours."]}}